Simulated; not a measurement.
{"material": "Ta(110) on HfO₂(100) (polar orthorhombic hafnia structure)", "family": "metal films on oxides and halides", "design": {"metal": "Ta(110)", "substrate": "o-HfO2(100)"}, "interface": "Ta(110) on HfO₂(100) (polar orthorhombic hafnia structure)", "metal_structure": "bcc", "model": "A clean film on a clean face, at 0 K. It is strained to a common cell with at least six of its atoms to a layer, and never to a smaller one or a multiple of that, even where the two lattices match, so it usually meets the face at many different sites. The work of adhesion is the work to part them, or twice the metal's surface energy if that is less. The contact angle follows from it by the Young–Dupré equation.", "method": "r²SCAN+rVV10 with PAW at 450 eV, in the DFT code. The learned potential PET-MAD searched for the face's reconstruction and the film's placing, and DFT relaxed the lowest that it found, with the ceramic's lower half held and the film's outer layers rigid. There is no dipole correction. Each material's crystal and surface energy, and an insulator's band edges, were calculated once beforehand, and aren't among this design's timed runs.", "check_against_measurements": {"summary": "The work of adhesion was compared with published wetting, mostly read at second hand (Harding 1970, Ogino 1973, Li 1992, Gladkikh 2015, and others). Nearly all is of liquid drops, whose works were divided by 0.78, the median ratio of the liquids' measured tensions to the calculated surface energies. On 46 pairs, changes were 0.73 J/m² off, against 0.84 for predicting none, but changes of substrate alone were no better than predicting none, and Fe, Co and Ni on silica came out about 1 J/m² too low. So the least change is supported only for a change of metal. A single contact angle, fitted to all pairs, does better, at 0.60. Pairs that reacted in the laboratory were left out, though some are allowed here, such as Ti on MgO. The angle was not scored, and the height and the barrier are unchecked. Three pairs that were found later, on Y₂O₃ and BaTiO₃, were missed by 0.4 to 0.6 J/m², and leave those figures nearly as they are. Only 16 of the listed crystals were compared, so the rest are unchecked, as are films of Sb, Bi and compounds.", "properties": {"work of adhesion": {"bar": "missed, with an error in a change of 0.73 J/m² where at most 0.45 was allowed, and 73% of signs right where 80% were needed", "least_change_taken_as_resolved": "0.8 J/m²"}}, "failed": {"a work of adhesion's change between two substrates": "an error in a change of 0.68 J/m², against a bar of 0.45 and 0.60 for predicting no change"}}, "work_of_adhesion_J_per_m2": 2.56, "work_to_part_J_per_m2": 2.56, "work_to_part_before_sides_relax_J_per_m2": 3.81, "work_to_part_by_PET_MAD_J_per_m2": 2.04, "given_back_as_sides_relax_J_per_m2": {"film": 0.23, "ceramic": 1.02}, "contact_angle_degrees": 96, "metal_surface_energy_J_per_m2": 2.86, "ceramic_surface_energy_mean_of_both_faces_J_per_m2": 1.98, "first_layer_above_highest_ceramic_atom_angstrom": 1.39, "first_layer_to_nearest_ceramic_atom": {"Ta–O": {"least_angstrom": 2.02, "mean_angstrom": 2.21, "film_atoms": 10, "film_atoms_near_the_least": 9, "near_means_within_angstrom": 0.35}, "Ta–Hf": {"least_angstrom": 2.88, "mean_angstrom": 3.09, "film_atoms": 10, "film_atoms_near_the_least": 9, "near_means_within_angstrom": 0.35}}, "in_the_top_angstrom_of_a_cell_of_the_bare_face": "2 O and 1 Hf", "area_angstrom2": 75.9, "film_principal_strains": [0.055, -0.0625], "angle_as_laid_between_film_shortest_in_plane_bond_and_face_shortest_repeat_degrees": 0.0, "k_mesh": [4, 3, 1], "electron_barrier_with_HSE06_edges_eV": 1.75, "ceramic_HSE06_gap_on_its_mesh_eV": 6.14, "barrier_range_over_the_middle_atoms_eV": 0.36, "barrier_definition": "The bulk's HSE06 conduction edge, lined up on the electrostatic potential at the slab's middle atoms, less the slab's r²SCAN+rVV10 Fermi level. The range is the span of those atoms' line-ups. That span is between single sites of a thin, relaxed slab, and isn't the mean's error. In 173 test designs the innermost atoms alone moved the mean by at most about 0.25 eV.", "bulk_HSE06_and_r2SCAN_edges_seconds_on_16_CPUs": 103, "crystals": ["HfO₂ is indexed in Pca21, with a = 5.230 Å, b = 5.018 Å, c = 5.045 Å, as DFT relaxed it. It started from the Materials Project's entry mp-685097, which PET-MAD relaxed first."], "structure_relaxed_by_PET_MAD": {"cell_angstrom": [[5.018, 5.045, 0.0], [-10.036, 5.045, 0.0], [0.0, 0.0, 29.754]], "elements": ["O", "O", "O", "O", "O", "O", "Hf", "Hf", "Hf", "Hf", "Hf", "Hf", "O", "O", "O", "O", "O", "O", "O", "O", "O", "O", "O", "O", "Hf", "Hf", "Hf", "Hf", "Hf", "Hf", "O", "O", "O", "O", "O", "O", "O", "O", "O", "O", "O", "O", "Hf", "Hf", "Hf", "Hf", "Hf", "Hf", "O", "O", "O", "O", "O", "O", "O", "O", "O", "O", "O", "O", "Hf", "Hf", "Hf", "Hf", "Hf", "Hf", "O", "O", "O", "O", "O", "O", "Ta", "Ta", "Ta", "Ta", "Ta", "Ta", "Ta", "Ta", "Ta", "Ta", "Ta", "Ta", "Ta", "Ta", "Ta", "Ta", "Ta", "Ta", "Ta", "Ta", "Ta", "Ta", "Ta", "Ta", "Ta", "Ta", "Ta", "Ta", "Ta", "Ta", "Ta", "Ta", "Ta", "Ta", "Ta", "Ta", "Ta", "Ta", "Ta", "Ta"], "positions_angstrom": [[0.029, 6.309, 5.5], [-4.989, 6.309, 5.5], [0.029, 1.264, 5.5], [-7.564, 3.974, 5.725], [2.472, 3.974, 5.725], [-2.546, 3.974, 5.725], [-3.812, 7.586, 6.446], [1.206, 2.541, 6.446], [-3.812, 2.541, 6.446], [-6.225, 5.145, 6.627], [3.811, 5.145, 6.627], [-1.207, 5.145, 6.627], [-2.273, 6.712, 7.285], [-7.291, 6.712, 7.285], [-2.273, 1.667, 7.285], [-4.897, 8.863, 7.59], [0.121, 3.818, 7.59], [-4.897, 3.818, 7.59], [-4.887, 6.352, 8.073], [0.131, 1.307, 8.073], [0.131, 6.352, 8.073], [-7.247, 4.288, 8.456], [2.789, 4.288, 8.456], [-2.229, 4.288, 8.456], [-1.204, 7.609, 9.026], [-6.222, 7.609, 9.026], [-1.204, 2.564, 9.026], [-8.882, 5.08, 9.335], [1.154, 5.08, 9.335], [-3.864, 5.08, 9.335], [-2.871, 6.874, 9.875], [-7.889, 6.874, 9.875], [-2.871, 1.83, 9.875], [-5.222, 3.781, 10.414], [-5.222, 8.826, 10.414], [-0.204, 3.781, 10.414], [-0.204, 6.303, 10.576], [-5.222, 6.303, 10.576], [-0.204, 1.258, 10.576], [-7.878, 4.334, 11.163], [2.14, 4.327, 11.129], [-2.85, 4.347, 11.137], [-3.843, 7.575, 11.62], [1.154, 2.529, 11.598], [-3.884, 2.546, 11.591], [-6.18, 5.081, 11.95], [3.844, 5.038, 11.937], [-1.18, 5.084, 11.95], [-2.15, 6.859, 12.566], [-7.215, 6.839, 12.492], [-2.254, 1.776, 12.52], [-4.849, 8.825, 13.022], [0.101, 3.742, 13.004], [-4.818, 3.817, 12.976], [-4.866, 6.362, 13.26], [0.066, 1.226, 13.287], [0.248, 6.276, 13.316], [-7.073, 4.404, 13.859], [2.822, 4.33, 13.732], [-2.184, 4.323, 13.813], [-1.009, 7.668, 14.265], [-6.284, 7.615, 14.266], [-1.322, 2.519, 14.172], [-8.832, 5.019, 14.518], [1.091, 4.849, 14.585], [-3.76, 5.306, 14.596], [-2.749, 7.006, 15.089], [-8.077, 6.892, 14.897], [-2.512, 1.34, 15.53], [-4.609, 3.712, 15.648], [-5.201, 8.836, 15.72], [-0.071, 3.372, 15.638], [-2.252, 6.985, 17.061], [-1.143, 9.607, 17.066], [-4.086, 9.666, 17.389], [-7.115, 9.672, 17.138], [-0.245, 12.156, 17.21], [-3.189, 12.168, 16.886], [-6.19, 12.199, 17.245], [-9.199, 12.084, 17.009], [-5.268, 14.74, 17.304], [1.772, 9.561, 17.437], [-1.218, 5.854, 19.603], [-0.204, 8.37, 19.487], [-3.162, 8.352, 19.572], [-6.214, 8.376, 19.507], [0.788, 10.887, 19.567], [-2.174, 10.881, 19.492], [-5.209, 10.905, 19.558], [-8.232, 10.876, 19.486], [-4.172, 13.418, 19.52], [-7.188, 13.396, 19.592], [-2.194, 7.108, 21.924], [-1.191, 9.63, 21.924], [-4.201, 9.63, 21.924], [-7.212, 9.63, 21.924], [-0.187, 12.152, 21.924], [-3.198, 12.152, 21.924], [-6.209, 12.152, 21.924], [-9.219, 12.152, 21.924], [-5.205, 14.675, 21.924], [1.82, 9.63, 21.924], [-1.191, 5.846, 24.254], [-0.187, 8.369, 24.254], [-3.198, 8.369, 24.254], [-6.209, 8.369, 24.254], [0.816, 10.891, 24.254], [-2.194, 10.891, 24.254], [-5.205, 10.891, 24.254], [-8.216, 10.891, 24.254], [-4.201, 13.414, 24.254], [-7.212, 13.414, 24.254]]}, "structure_relaxed_by_DFT": {"cell_angstrom": [[5.018, 5.045, 0.0], [-10.036, 5.045, 0.0], [0.0, 0.0, 29.754]], "elements": ["O", "O", "O", "O", "O", "O", "Hf", "Hf", "Hf", "Hf", "Hf", "Hf", "O", "O", "O", "O", "O", "O", "O", "O", "O", "O", "O", "O", "Hf", "Hf", "Hf", "Hf", "Hf", "Hf", "O", "O", "O", "O", "O", "O", "O", "O", "O", "O", "O", "O", "Hf", "Hf", "Hf", "Hf", "Hf", "Hf", "O", "O", "O", "O", "O", "O", "O", "O", "O", "O", "O", "O", "Hf", "Hf", "Hf", "Hf", "Hf", "Hf", "O", "O", "O", "O", "O", "O", "Ta", "Ta", "Ta", "Ta", "Ta", "Ta", "Ta", "Ta", "Ta", "Ta", "Ta", "Ta", "Ta", "Ta", "Ta", "Ta", "Ta", "Ta", "Ta", "Ta", "Ta", "Ta", "Ta", "Ta", "Ta", "Ta", "Ta", "Ta", "Ta", "Ta", "Ta", "Ta", "Ta", "Ta", "Ta", "Ta", "Ta", "Ta", "Ta", "Ta"], "positions_angstrom": [[0.029, 6.309, 5.5], [-4.989, 6.309, 5.5], [0.029, 1.264, 5.5], [-7.564, 3.974, 5.725], [2.472, 3.974, 5.725], [-2.546, 3.974, 5.725], [-3.812, 7.586, 6.446], [1.206, 2.541, 6.446], [-3.812, 2.541, 6.446], [-6.225, 5.145, 6.627], [3.811, 5.145, 6.627], [-1.207, 5.145, 6.627], [-2.273, 6.712, 7.285], [-7.291, 6.712, 7.285], [-2.273, 1.667, 7.285], [-4.897, 8.863, 7.59], [0.121, 3.818, 7.59], [-4.897, 3.818, 7.59], [-4.887, 6.352, 8.073], [0.131, 1.307, 8.073], [0.131, 6.352, 8.073], [-7.247, 4.288, 8.456], [2.789, 4.288, 8.456], [-2.229, 4.288, 8.456], [-1.204, 7.609, 9.026], [-6.222, 7.609, 9.026], [-1.204, 2.564, 9.026], [-8.882, 5.08, 9.335], [1.154, 5.08, 9.335], [-3.864, 5.08, 9.335], [-2.871, 6.874, 9.875], [-7.889, 6.874, 9.875], [-2.871, 1.83, 9.875], [-5.222, 3.781, 10.414], [-5.222, 8.826, 10.414], [-0.204, 3.781, 10.414], [-0.204, 6.303, 10.576], [-5.222, 6.303, 10.576], [-0.204, 1.258, 10.576], [-7.884, 4.351, 11.13], [2.133, 4.347, 11.109], [-2.855, 4.359, 11.11], [-3.85, 7.576, 11.647], [1.146, 2.531, 11.635], [-3.894, 2.546, 11.628], [-6.191, 5.091, 11.971], [3.837, 5.05, 11.963], [-1.191, 5.096, 11.975], [-2.152, 6.872, 12.529], [-7.206, 6.863, 12.446], [-2.247, 1.803, 12.508], [-4.832, 8.848, 12.999], [0.12, 3.772, 12.987], [-4.789, 3.85, 12.977], [-4.872, 6.387, 13.231], [0.064, 1.251, 13.275], [0.239, 6.31, 13.309], [-7.061, 4.417, 13.82], [2.845, 4.364, 13.725], [-2.17, 4.34, 13.781], [-0.98, 7.708, 14.319], [-6.275, 7.634, 14.29], [-1.308, 2.546, 14.193], [-8.821, 5.02, 14.502], [1.118, 4.89, 14.587], [-3.755, 5.334, 14.563], [-2.77, 7.052, 15.027], [-8.047, 6.872, 14.831], [-2.531, 1.363, 15.512], [-4.564, 3.721, 15.651], [-5.208, 8.852, 15.724], [-0.0, 3.336, 15.601], [-2.24, 6.957, 17.016], [-1.186, 9.603, 17.049], [-4.097, 9.699, 17.347], [-7.085, 9.619, 17.087], [-0.196, 12.137, 17.142], [-3.201, 12.177, 16.829], [-6.19, 12.181, 17.177], [-9.212, 12.057, 16.974], [-5.331, 14.72, 17.222], [1.758, 9.549, 17.342], [-1.218, 5.845, 19.532], [-0.215, 8.345, 19.442], [-3.183, 8.327, 19.496], [-6.245, 8.362, 19.445], [0.777, 10.878, 19.506], [-2.196, 10.849, 19.423], [-5.238, 10.904, 19.502], [-8.239, 10.857, 19.429], [-4.2, 13.414, 19.442], [-7.2, 13.391, 19.518], [-2.215, 7.095, 21.83], [-1.211, 9.617, 21.83], [-4.222, 9.617, 21.83], [-7.232, 9.617, 21.83], [-0.207, 12.14, 21.83], [-3.218, 12.14, 21.83], [-6.229, 12.14, 21.83], [-9.24, 12.14, 21.83], [-5.225, 14.662, 21.83], [1.8, 9.617, 21.83], [-1.211, 5.834, 24.16], [-0.208, 8.356, 24.16], [-3.218, 8.356, 24.16], [-6.229, 8.356, 24.16], [0.796, 10.878, 24.16], [-2.215, 10.878, 24.16], [-5.225, 10.878, 24.16], [-8.236, 10.878, 24.16], [-4.222, 13.401, 24.16], [-7.233, 13.401, 24.16]]}, "notes_on_the_results": {"warnings": ["The ceramic's top, from which the height is taken, is at its highest O, and 0.24 Å above the bare face's. Of the atoms in its outer 1 Å, 4 of 6 O have risen by 0.12 to 0.25 Å and 2 of 6 O have sunk by 0.23 to 0.43 Å. The rest have kept their heights within 0.1 Å."]}, "run_times": ["search of a film's placings with PET-MAD (112 atoms): 112 s on 16 vCPUs (AMD EPYC).", "r²SCAN+rVV10 relaxation of a slab, 5 runs (40 to 112 atoms): 91 to 1,026 s each on 16 vCPUs (AMD EPYC, Intel Xeon).", "r²SCAN+rVV10 levels of a slab (112 atoms): 142 s on 16 vCPUs (AMD EPYC)."]}